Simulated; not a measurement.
{"formula": "Ag6Au2Sb", "space_group": "Immm", "property": "Mössbauer parameters", "of": {"nucleus": "121Sb"}, "method": {"name": "r²SCAN", "program": "dft", "known_error": "In our tests its isomer shifts missed 16 measured ones by 0.5 mm/s on average, and its quadrupole couplings missed 83 measured ones of various elements, three of them Sb's, by 10% in the median."}, "notes": ["The parameters are for atoms at rest. Velocities are for the γ ray of 37.13 keV.", "The isomer shift is against InSb, from the density at the nucleus by a straight line that is fitted to the measured shifts of 16 sites. In our tests that line put InSb itself at +0.47 mm/s, and not at zero. How well it ranks similar crystals hasn't been tested.", "Spin–orbit coupling is left out, which can move the gradients at and beside Au and Sb. In our tests it moved some heavy elements' by next to nothing, and Bi's in Bi₂Se₃ by over half."], "caution": "Some of these results are doubtful; see the notes after them.", "values": {"sites": {"Sb": {"isomer_shift_mm_per_s": -2.16, "quadrupole_coupling_mm_per_s": null}}}, "structure": {"cell": {"a": 3.024, "b": 8.77, "c": 12.429}, "sites": [["Ag", "4g", 0, 0.3372, 0], ["Ag", "8l", 0, 0.3305, 0.3277], ["Au", "4i", 0, 0, 0.3366], ["Sb", "2a", 0, 0, 0]], "relaxed_in": "r²SCAN", "starting_structure": "a calculated one from the Alexandria database"}, "ground_state": {"method": "r²SCAN", "program": "dft", "energy_above_hull_meV_per_atom": 62, "magnetic_order": "none"}, "notes_on_the_results": {"notes": ["At Sb the quadrupole coupling comes out as 5.50 mm/s in size. That isn't given as a value, since a coarser mesh of k-points changes it by 1.43 mm/s."]}, "run_times": {"this_property": ["r²SCAN single point with electric field gradients, 2 runs (9 atoms): 15 s (1,152 k-points) and 28 s (3,000 k-points) on 16 vCPUs (AMD EPYC)."]}}